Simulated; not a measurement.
{"material": "amorphous SiO₂/largely crystalline HfO₂ with an oxide layer of 75% Gd and 25% B", "family": "dipole layers between amorphous silica and largely crystalline hafnia", "design": {"dopant": "B", "codopant": "Gd", "share": 75}, "added_cations_1e14_per_cm2": {"B": 1.81, "Gd": 5.44}, "method": "Learned potentials made this structure. NEP89 quenched the two films, and PET-MAD relaxed them, and then, with every mass set to 25 u, melted the middle of the stack at 5000 K, held it at 3200 K for 4.5 ps, cooled it to 1400 K in 9 ps and then to 100 K, and relaxed it. r²SCAN in VASP at 420 eV (PAW, Γ point, dipole correction) then relaxed it for up to 12 steps, towards 0.12 eV/Å. Atoms tagged 0 stayed where the potentials put them, and those tagged 2 moved as one body. A threshold shift is the vacuum step of a blank, which is the same stack with a layer of HfO₂, less this stack's. The learned potential is poor for open 4f shells, so it melted Y in place of Gd, and only the DFT relaxation tells the two apart. There Gd is trivalent, with its 4f electrons held in the core, so their levels are left out of the gap. Our DFT code has no PAW file of Eu, Gd or Yb with 4f in the core, so VASP calculated these cells. The undoped ones are our DFT code's.", "check_against_measurements": "This method missed its check: for six elements, differences between mean shifts were 0.32 V off, where 0.25 was allowed and predicting no change gives 0.44. That supports a large change's direction, and not its size. The other quantities are unchecked. No measured shift was compared for B. Measured with Gd alone, in other stacks: about −0.35 V from a cap of unknown dose, though +0.11 V without the gate's silicon overlayer (Caraveo-Frescas et al., Applied Physics Letters, 2012).", "limits": "There is no silicon channel, gate metal or fixed charge, and the layer was put at the interface by hand. The potentials have no explicit long-range electrostatics. PET-MAD's energies favour large dipoles more than r²SCAN's do, so it probably exaggerates differences between layers. The slab's free faces can set its gap. The melt's height is fixed by an assumed volume for each oxide, which the added thickness mostly repeats.", "note": "This is one small glass. Its step scatters from glass to glass by 0.6 to 1.2 V, depending on the layer, so only the mean of many is a prediction. A state's shares are of its weight inside VASP's PAW spheres, and another division would give other shares.", "zero_of_the_shifts": "The blank only adds HfO₂ to HfO₂, which should shift nothing, yet its vacuum step lies 0.26 ± 0.05 V from that of the stack with no layer, for an unknown cause. So the zero of these shifts is unsure by about that much, and those from the blank were mostly more negative than the measured ones.", "threshold_shift_of_all_cells_V": {"mean": -0.361, "standard_error": 0.087, "cells": 128, "mean_from_the_stack_with_no_layer": -0.096}, "r2SCAN": {"vacuum_step_hafnia_less_silica_eV": 0.256, "slab_gap_eV": 2.982, "highest_filled_state_shares": {"O": 0.86, "Si": 0.0, "Hf": 0.03, "Gd": 0.12, "B": 0.0}, "lowest_empty_state_shares": {"O": 0.46, "Si": 0.52, "Hf": 0.0, "Gd": 0.02, "B": 0.0}, "threshold_shift_V": -1.31, "largest_force_left_eV_per_angstrom": 0.245, "dopants": {"B": {"effective_coordination_number": 3.0, "oxygen_bond_angstrom": 1.377, "share_of_its_oxygens_on_Si": 0.17, "share_of_its_oxygens_on_Hf": 0.5}, "Gd": {"effective_coordination_number": 4.51, "oxygen_bond_angstrom": 2.241, "share_of_its_oxygens_on_Si": 0.27, "share_of_its_oxygens_on_Hf": 0.55}}, "Si_O_Si_bridges": 44, "oxygens_on_one_Si": 7, "O_O_bonds": 0}, "structure_from_the_learned_potentials": {"cell_angstrom": [10.5, 10.5, 29.0], "elements": "O Si O O O Si Si Si Si O O Si O O Si O O Si O O O Si O O O O O Si Si Si O O O O O Si O Si O Si O O O Si Si O O O Si Si O O Si O Si O O O O O O Si O O Si O O O O O O Si Hf O O Hf O Hf O Hf O O Hf O Hf O O O O O Hf Hf Hf O O Hf O O O Hf O Hf O Hf O O O O Hf Hf Hf Hf O Hf O O O Hf O O O O O Hf O Hf O O O O Hf O O O O Hf O O O O O Hf O O O Gd Gd B O O Gd Gd Gd O O O Gd B O O O O O O", "tags": "00010110100001111010110111100011010001011100000110011110100001100101011122221121112222111111222122112222111122111222211221212211111221112122221111111111111111111111", "positions_angstrom": [[9.705, 2.914, 5.176], [5.353, 4.503, 6.586], [2.316, 9.972, 5.7], [6.073, 3.782, 10.527], [0.91, 6.389, 7.516], [8.712, 6.775, 11.578], [5.119, 0.652, 13.204], [0.956, 6.766, 5.917], [0.701, 8.314, 10.899], [6.154, 0.969, 7.782], [7.594, 1.298, 5.614], [10.492, 2.656, 8.326], [0.578, 3.699, 7.23], [8.272, 7.708, 10.307], [4.942, 2.738, 11.049], [1.384, 7.301, 9.839], [2.553, 10.383, 10.042], [9.18, 1.547, 5.952], [3.972, 10.311, 12.295], [6.654, 5.392, 6.207], [1.167, 4.7, 11.694], [2.455, 10.286, 11.705], [1.204, 1.643, 8.704], [1.371, 0.877, 12.166], [0.16, 9.686, 10.18], [5.424, 2.053, 12.39], [9.137, 5.212, 11.291], [7.882, 5.614, 7.212], [3.874, 9.891, 6.237], [2.011, 6.292, 8.702], [10.19, 7.501, 11.913], [6.192, 6.354, 9.785], [5.508, 2.968, 6.069], [3.461, 6.022, 11.826], [10.183, 0.298, 5.602], [0.75, 9.684, 6.166], [4.953, 0.424, 5.534], [7.071, 7.717, 9.195], [9.308, 1.839, 7.551], [2.694, 4.831, 11.081], [0.46, 1.557, 14.48], [3.505, 3.427, 11.215], [0.666, 5.363, 5.094], [6.073, 1.426, 6.216], [3.725, 6.947, 6.399], [9.153, 5.271, 6.368], [5.13, 4.514, 8.207], [2.395, 4.942, 9.467], [10.224, 3.999, 11.227], [10.303, 4.247, 5.909], [4.221, 5.457, 5.942], [10.139, 3.437, 9.695], [1.165, 0.029, 9.145], [9.216, 0.379, 12.803], [6.302, 4.79, 9.292], [3.804, 10.355, 7.801], [10.008, 2.772, 12.228], [2.442, 7.147, 5.463], [4.506, 8.368, 6.162], [0.769, 9.697, 7.799], [0.193, 8.203, 5.7], [8.021, 10.424, 13.85], [6.512, 10.295, 13.094], [7.91, 7.113, 7.863], [4.909, 0.551, 8.751], [1.862, 8.769, 11.982], [7.689, 4.542, 8.434], [4.724, 1.517, 9.947], [3.37, 6.848, 7.996], [4.532, 1.009, 14.623], [6.103, 9.001, 9.204], [0.001, 1.385, 12.981], [0.894, 6.511, 23.468], [0.886, 2.509, 21.9], [0.894, 5.034, 22.084], [4.392, 1.257, 23.48], [0.683, 3.535, 18.345], [2.592, 10.14, 18.693], [2.644, 5.36, 23.9], [0.9, 2.223, 19.805], [2.681, 3.612, 20.082], [9.56, 1.159, 19.808], [6.142, 3.92, 22.374], [6.144, 0.109, 23.906], [0.891, 1.254, 23.48], [7.89, 10.288, 22.086], [6.276, 1.084, 19.624], [1.055, 0.927, 18.096], [2.628, 8.886, 20.281], [9.638, 6.345, 14.891], [6.234, 5.081, 18.165], [4.56, 2.206, 19.775], [7.893, 6.51, 23.47], [4.389, 7.758, 21.892], [0.892, 10.289, 22.078], [9.574, 4.963, 18.529], [2.641, 2.551, 23.854], [7.888, 2.51, 21.894], [2.695, 1.101, 20.085], [9.781, 10.183, 18.466], [6.145, 7.8, 23.848], [7.892, 1.259, 23.478], [4.393, 10.285, 22.091], [2.642, 3.918, 22.378], [9.608, 3.681, 20.272], [2.721, 3.474, 16.715], [9.022, 0.95, 16.997], [7.984, 9.232, 18.352], [6.142, 9.172, 22.376], [9.641, 9.175, 22.364], [5.978, 9.864, 18.089], [2.538, 4.764, 18.392], [6.62, 1.017, 16.909], [4.393, 6.505, 23.475], [2.636, 7.803, 23.845], [9.635, 2.554, 23.856], [7.888, 7.76, 21.885], [0.888, 7.436, 19.755], [2.606, 6.336, 20.037], [9.643, 5.365, 23.898], [4.392, 5.034, 22.085], [6.129, 8.572, 16.602], [9.643, 7.805, 23.835], [4.322, 7.402, 19.761], [4.389, 2.506, 21.895], [2.641, 9.171, 22.37], [5.439, 7.337, 14.209], [8.036, 6.344, 18.056], [9.614, 6.421, 20.004], [6.026, 8.88, 20.059], [7.891, 7.636, 19.69], [9.644, 0.11, 23.896], [6.143, 5.359, 23.898], [9.685, 8.933, 20.221], [4.068, 8.716, 18.159], [7.82, 2.401, 19.831], [2.638, 0.108, 23.899], [4.87, 3.449, 18.213], [7.892, 5.037, 22.083], [0.895, 7.759, 21.882], [6.139, 2.551, 23.849], [9.64, 3.922, 22.379], [6.14, 3.574, 20.35], [2.54, 7.151, 15.067], [8.356, 9.048, 14.548], [1.192, 6.474, 13.764], [0.651, 2.75, 16.201], [7.851, 1.03, 16.288], [4.169, 6.011, 18.09], [6.064, 5.603, 16.288], [4.571, 2.237, 16.383], [5.355, 7.277, 12.247], [7.482, 7.225, 15.228], [0.915, 8.895, 18.274], [4.201, 0.783, 17.995], [0.687, 4.575, 14.753], [4.372, 7.238, 16.151], [10.089, 5.147, 15.375], [7.83, 3.718, 18.329], [0.911, 6.011, 18.186], [7.521, 6.806, 12.641], [9.593, 4.46, 16.452], [6.132, 6.388, 19.762], [7.867, 1.166, 14.913]]}, "structure_after_r2SCAN": {"cell_angstrom": [10.5, 10.5, 29.0], "elements": "O Si O O O Si Si Si Si O O Si O O Si O O Si O O O Si O O O O O Si Si Si O O O O O Si O Si O Si O O O Si Si O O O Si Si O O Si O Si O O O O O O Si O O Si O O O O O O Si Hf O O Hf O Hf O Hf O O Hf O Hf O O O O O Hf Hf Hf O O Hf O O O Hf O Hf O Hf O O O O Hf Hf Hf Hf O Hf O O O Hf O O O O O Hf O Hf O O O O Hf O O O O Hf O O O O O Hf O O O Gd Gd B O O Gd Gd Gd O O O Gd B O O O O O O", "tags": "00010110100001111010110111100011010001011100000110011110100001100101011122221121112222111111222122112222111122111222211221212211111221112122221111111111111111111111", "positions_angstrom": [[9.705, 2.914, 5.176], [5.353, 4.503, 6.586], [2.316, 9.972, 5.7], [6.052, 3.797, 10.529], [0.91, 6.389, 7.516], [8.644, 6.781, 11.546], [5.088, 0.593, 13.138], [0.956, 6.766, 5.917], [0.645, 8.312, 10.868], [6.154, 0.969, 7.782], [7.594, 1.298, 5.614], [10.492, 2.656, 8.326], [0.578, 3.699, 7.23], [8.252, 7.725, 10.266], [4.926, 2.741, 11.04], [1.357, 7.303, 9.823], [2.53, 10.359, 10.028], [9.18, 1.547, 5.952], [3.944, 10.242, 12.233], [6.654, 5.392, 6.207], [1.139, 4.68, 11.67], [2.41, 10.256, 11.688], [1.204, 1.643, 8.704], [1.32, 0.848, 12.132], [0.119, 9.695, 10.156], [5.426, 1.996, 12.343], [9.108, 5.215, 11.295], [7.882, 5.614, 7.212], [3.874, 9.891, 6.237], [2.011, 6.292, 8.702], [10.121, 7.513, 11.87], [6.17, 6.377, 9.735], [5.508, 2.968, 6.069], [3.434, 6.042, 11.799], [10.183, 0.298, 5.602], [0.75, 9.684, 6.166], [4.953, 0.424, 5.534], [7.043, 7.74, 9.168], [9.308, 1.839, 7.551], [2.677, 4.831, 11.083], [0.342, 1.502, 14.428], [3.494, 3.431, 11.236], [0.666, 5.363, 5.094], [6.073, 1.426, 6.216], [3.725, 6.947, 6.399], [9.153, 5.271, 6.368], [5.13, 4.514, 8.207], [2.389, 4.94, 9.462], [10.191, 3.996, 11.211], [10.303, 4.247, 5.909], [4.221, 5.457, 5.942], [10.118, 3.458, 9.668], [1.149, 0.031, 9.144], [9.136, 0.33, 12.742], [6.298, 4.801, 9.295], [3.804, 10.355, 7.801], [9.956, 2.733, 12.164], [2.442, 7.147, 5.463], [4.506, 8.368, 6.162], [0.769, 9.697, 7.799], [0.193, 8.203, 5.7], [7.932, 10.373, 13.783], [6.443, 10.176, 12.971], [7.91, 7.113, 7.863], [4.909, 0.551, 8.751], [1.804, 8.75, 11.959], [7.689, 4.542, 8.434], [4.692, 1.55, 9.912], [3.37, 6.848, 7.996], [4.472, 0.936, 14.542], [6.083, 9.043, 9.165], [-0.078, 1.338, 12.923], [0.652, 6.537, 23.336], [0.644, 2.535, 21.768], [0.652, 5.06, 21.952], [4.15, 1.283, 23.349], [0.456, 3.625, 18.292], [2.365, 10.192, 18.577], [2.402, 5.386, 23.768], [0.675, 2.268, 19.702], [2.457, 3.65, 19.972], [9.322, 1.228, 19.667], [5.9, 3.946, 22.242], [5.902, 0.135, 23.775], [0.648, 1.28, 23.348], [7.648, 10.313, 21.954], [6.043, 1.148, 19.516], [0.829, 0.999, 17.999], [2.393, 8.926, 20.154], [9.537, 6.4, 14.823], [5.989, 5.093, 18.126], [4.322, 2.25, 19.661], [7.651, 6.536, 23.339], [4.147, 7.784, 21.761], [0.65, 10.315, 21.947], [9.336, 5.021, 18.429], [2.399, 2.577, 23.723], [7.645, 2.536, 21.763], [2.465, 1.142, 19.963], [9.558, 10.24, 18.359], [5.903, 7.826, 23.716], [7.65, 1.284, 23.347], [4.151, 10.311, 21.96], [2.4, 3.944, 22.247], [9.346, 3.734, 20.155], [2.495, 3.535, 16.653], [8.847, 0.996, 16.858], [7.761, 9.326, 18.279], [5.9, 9.198, 22.244], [9.399, 9.201, 22.233], [5.753, 9.944, 18.026], [2.275, 4.84, 18.324], [6.443, 1.06, 16.827], [4.151, 6.531, 23.344], [2.394, 7.829, 23.714], [9.393, 2.58, 23.725], [7.646, 7.786, 21.754], [0.64, 7.501, 19.638], [2.349, 6.387, 19.913], [9.401, 5.391, 23.766], [4.15, 5.06, 21.953], [5.958, 8.614, 16.593], [9.401, 7.831, 23.704], [4.08, 7.453, 19.66], [4.147, 2.532, 21.763], [2.399, 9.197, 22.239], [5.387, 7.394, 14.244], [7.806, 6.432, 17.891], [9.357, 6.483, 19.867], [5.79, 8.939, 19.95], [7.655, 7.7, 19.568], [9.402, 0.136, 23.764], [5.9, 5.384, 23.767], [9.466, 8.983, 20.097], [3.844, 8.779, 18.069], [7.59, 2.458, 19.722], [2.396, 0.134, 23.767], [4.665, 3.473, 18.111], [7.65, 5.063, 21.951], [0.652, 7.785, 21.75], [5.897, 2.577, 23.718], [9.398, 3.948, 22.248], [5.91, 3.638, 20.215], [2.399, 7.324, 14.967], [8.252, 9.034, 14.549], [1.08, 6.5, 13.706], [0.412, 2.735, 16.166], [7.655, 1.058, 16.176], [3.952, 6.031, 18.051], [5.818, 5.532, 16.234], [4.366, 2.33, 16.239], [5.285, 7.444, 12.275], [7.384, 7.217, 15.415], [0.689, 8.966, 18.171], [3.978, 0.852, 17.877], [0.52, 4.574, 14.682], [4.192, 7.279, 16.126], [9.936, 5.183, 15.295], [7.61, 3.78, 18.223], [0.661, 6.087, 18.074], [7.426, 6.828, 12.561], [9.38, 4.517, 16.358], [5.919, 6.471, 19.646], [7.656, 1.143, 14.786]]}, "run_times": ["melt and quench of 2 cells with the learned potential PET-MAD, 64 runs (164 atoms): 2,567 to 9,556 s each on 4 vCPUs (AMD EPYC, Intel Xeon).", "r²SCAN relaxation in VASP, 128 runs (164 atoms): 756 to 5,720 s each on 16 vCPUs (AMD EPYC, Intel Xeon).", "HSE06 single point in VASP, 4 runs (164 atoms): 1,456 to 2,248 s each on 16 vCPUs (AMD EPYC, Intel Xeon)."]}